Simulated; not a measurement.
{"formula": "EuZnIO6", "space_group": "P312", "property": "magnetic ground state among collinear orders", "method": {"name": "r²SCAN", "program": "dft", "known_error": "On compounds whose moments are Eu's in our tests, it told rightly whether a magnet has a net moment or is an antiferromagnet in 40 of 65, gave a net moment to 25 of the 51 antiferromagnets, and gave moments to all 6 that have no magnetic order. Its competing phases and elements may have used any of our builds. Put on one zero, their energies agreed within 0.13 meV per atom in nine of ten, but about one magnetic run in fifty ended in another state."}, "notes": ["The moments are spins alone, and a site's is that within a sphere whose radius is about 0.4 of its atom's shortest bond.", "The values with spin–orbit coupling rest on a further run, with no atom moved and the spins started along c. All the others leave it out.", "r²SCAN puts Eu's filled 4f levels too high, which narrows the gap of a compound of divalent Eu or closes it, and its volume can be 5% too small. It also binds trivalent Eu too weakly, by about 0.6 eV for each Eu atom beyond its usual error, in our test against measurement.", "Beside the open 4f shell of trivalent Ce, Eu or Yb, the gap in r²SCAN usually opens at the 4f levels, and was 4 to 8 times too narrow in our tests on five oxides."], "caution": "Some of these results are doubtful; see the notes after them.", "structure": {"cell": {"a": 5.205, "c": 4.961}, "sites": [["Eu", "1a", 0, 0, 0], ["Zn", "1d", "1/3", "2/3", 0.5], ["I", "1f", "2/3", "1/3", 0.5], ["O", "6l", 0.377, 0.0291, 0.716]], "relaxed_in": "r²SCAN", "starting_structure": "a guess, made by putting other elements into another crystal's structure, and relaxing or resizing it with learned potentials"}, "values": {"magnetic_order": "ferromagnetic", "kind_of_order_is_decided_in_this_method": true, "net_moment_μB_per_formula_unit": 6.0, "magnetisation_T": 0.6, "site_moments_μB": {"Eu": 6.01, "O": -0.03}, "with_spin_orbit": {"sizes_of_spin_moments_μB": {"Eu": 5.98}, "net_spin_moment_μB_per_formula_unit": 5.98}, "without_it_on_the_same_k_points": {"sizes_of_spin_moments_μB": {"Eu": 6.01}, "net_spin_moment_μB_per_formula_unit": 6.0}, "list_of_orders_from_another_structure_or_filling": [{"order": "parallel spins", "energy_meV_per_magnetic_atom": 0}, {"order": "spins opposed in all of the Eu–Eu pairs at 4.96 Å, none at 5.18 Å and all at 5.22 Å", "energy_meV_per_magnetic_atom": 2.2}, {"order": "spins opposed in all of the Eu–Eu pairs at 4.96 Å, none at 5.18 Å and none at 5.22 Å", "energy_meV_per_magnetic_atom": 2.8}, {"order": "spins opposed in none of the Eu–Eu pairs at 4.96 Å, none at 5.18 Å and all at 5.22 Å", "energy_meV_per_magnetic_atom": 3.0}]}, "ground_state": {"method": "r²SCAN", "program": "dft", "energy_above_hull_meV_per_atom": 0}, "notes_on_the_results": {"notes": ["By their coarse meshes of k-points, the list's energies can be several meV off.", "The runs in the list of orders had another structure, spin state or filling of the orbitals than the ground state, so their energies don't measure the coupling of its spins.", "Its Eu has a moment of about 6 μB, which marks it as trivalent, or nearly so. The real trivalent ion has no moment in its ground state, since its orbital moment, which is left out here, cancels its spin. r²SCAN also puts its one empty majority-spin 4f level at or just above the Fermi level, which closes any real gap or makes it far too narrow.", "This is the lowest state found from 12 collinear starts. The list's distances and energies, per Eu, are from rougher runs with fewer k-points, on one structure close to the final one. With the two compared states relaxed and with the full k-points, the best other state lies 2.2 meV per Eu higher. The list leaves out further states, from +3.0 up.", "Parallel spins gain 142 meV per Eu on leaving the crystal's symmetry, under which the electrons share a degenerate level's orbitals equally. That comes from filling some of those orbitals rather than others, together with the distortion, and mostly from the filling if the atoms hardly move.", "Spin–orbit coupling, which the search of orders leaves out, splits an f shell's levels by itself, so the real crystal may gain nothing by distorting.", "A distortion to a lower symmetry strains the crystal by up to 0.6% and shifts atoms by up to 0.01 Å, which is averaged out in the structure that is given."]}}